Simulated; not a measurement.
{"molecule": "AlH2(NMe2)", "what": "The cross section and rate for the ionisation of (dimethylamido)dihydridoaluminium by electrons, with its polarisability, in the gas", "formula": "C2H8AlN", "ligands": {"NMe2": "dimethylamido"}, "about": "Each species is calculated as one molecule in vacuum, in its lowest form found. Molecules are chosen to fill series, and some have never been made.", "series": ["The ions of MH2(NMe2), in the gas", "The ions of Al(NMe2)X2, in the gas", "The ions of AlH2X, in the gas", "The ions of AlHₙ(NMe2), in the gas", "The ions of AlH₃₋ₙ(NMe2)ₙ, in the gas"], "method": {"structure": "The lowest form found of the neutral, a singlet, from starts that the learned potential OrbMol-v2 proposed. It was relaxed in ωB97X-D3(BJ), in PySCF.", "cross_section": "The binary-encounter-Bethe (BEB) model of Kim and Rudd (Phys. Rev. A 50, 3954), a formula with no fitted constant, on the binding and kinetic energies of Hartree–Fock orbitals from PySCF 2.15.1. Those are in def2-TZVP. The level with the largest share (99%) of the orbital that ωB97X-D3(BJ)'s ion lacks is moved to ωB97M-V's vertical ionisation energy, as is any that lies above that, and the others keep Hartree–Fock's energies, which are often too deep. The rates depend strongly on those levels, so they're rougher than the peak. It's the total over all the ions that a collision gives, but leaves out excitation followed by autoionisation. Orbitals of like energies are listed together. Atoms beyond Ne have that basis uncontracted, and SBKJC core potentials, after Huo and Kim (Chem. Phys. Lett. 319, 576). Ionisation from those cores is left out.", "on_G₀W₀'s_levels": "The same sum, on ωB97X-D3(BJ)'s orbitals in that basis, with their binding energies from PySCF's G₀W₀ (density-fitted, by analytic continuation), and with no level moved. Each estimates a band of the photoelectron spectrum, without spin–orbit coupling, though beyond about 20 eV a real band often breaks up into satellites. Levels that DFT puts deeper than 40 eV only keep DFT's energies, and are marked so. A level's make-up is Löwdin's, in the free atoms' orbitals.", "dipole_and_polarisability": "ωB97M-V without its VV10 term, in PySCF, with all electrons in x2c-TZVPPall and diffuse functions. The polarisability is the electronic part alone, from the dipole in small static fields."}, "checks_against_measurements": ["On 13 measured peak cross sections of main-group molecules (etchants, CO2 and halides of Si, Ga, Ge and Sn), BEB on Hartree–Fock's levels is off by a mean of 1.54 Å² (20.6%), and it misses the limits that were set beforehand (20% in values, 50% in their differences, and 85% of those with the right sign). Its mean signed error is -9.8%, and its largest is 3.71 Å². Its differences between related molecules are 38% off, and 10 of the 11 that are clearly not zero have the right sign. On those 13, BEB on G₀W₀'s levels is off by 22.7%, and misses the limits too. On 7 more (alcohols, oxides of nitrogen and C2H2), which are too few to judge, the two are off by 12.5% and 20.6%, or 16.1% and 19.5% with a rough value for SiMe4.", "The rates, and the cross sections away from the peak, aren't checked.", "On 240 measured photoelectron bands up to 20 eV, of 50 small closed-shell molecules with no metal (matched in order), G₀W₀ is off by a mean of 0.24 eV (1.6%) and at most 1.0 eV, which passes the limit of 3% that was set beforehand. On 58 measured first bands of closed shells, many with heavy atoms, G₀W₀ is off by a mean of 0.15 eV (1.3%) and at most 0.5 eV, which passes the limit of 3% that was set beforehand. Radicals' aren't checked.", "On 16 measured polarisabilities (of hydrides, halides, three metallocenes and OsO4), ωB97M-V is off by a mean of 0.31 Å³ (3.6%), which passes the limit of 6% that was set beforehand, as do its trends. It had no case like this one, so this counts as unchecked."], "vertical_ionisation_energy_eV": {"ωB97M-V": 8.54, "PBE0-D3(BJ)": 8.41, "r²SCAN-D4": 8.36, "B2GP-PLYP-D3(BJ)": 8.54, "CCSD(T)": 8.65}, "Hartree–Fock_orbitals_[binding_eV,kinetic_eV,electrons]": [[9.5, 38.0, 2, "moved to the ionisation energy"], [11.5, 13.4, 2], [12.5, 31.1, 2], [13.9, 34.1, 2], [14.4, 17.5, 2], [14.6, 27.5, 2], [16.2, 33.5, 2], [16.7, 26.0, 2], [17.6, 26.9, 2], [22.7, 38.4, 2], [25.8, 36.8, 2], [32.1, 46.4, 2], [306.0, 436.0, 4], [422.6, 601.9, 2]], "BEB_cross_section_Å²": {"10 eV": 0.255, "12 eV": 0.665, "15 eV": 1.84, "20 eV": 4.5, "30 eV": 8.26, "50 eV": 11.1, "70 eV": 11.6, "100 eV": 11.1, "200 eV": 8.62, "500 eV": 4.97, "1000 eV": 2.99}, "its_peak": {"eV": 70, "Å²": 11.6}, "BEB_rate_coefficient_for_Maxwellian_electrons_m³_per_s": {"kT = 2 eV": {"value": 3.9e-16, "with_the_methods'_highest_and_lowest_ionisation_energies": [3.7e-16, 4.2e-16]}, "kT = 3 eV": {"value": 2.8e-15, "with_the_methods'_highest_and_lowest_ionisation_energies": [2.7e-15, 2.9e-15]}, "kT = 5 eV": {"value": 1.7e-14, "with_the_methods'_highest_and_lowest_ionisation_energies": [1.6e-14, 1.7e-14]}, "kT = 10 eV": {"value": 8.4e-14, "with_the_methods'_highest_and_lowest_ionisation_energies": [8.3e-14, 8.5e-14]}}, "on_G₀W₀'s_levels": {"G₀W₀_levels_[binding_eV,kinetic_eV,electrons,make-up]": [[8.8, 38.4, 2, "68% N 2p"], [11.2, 13.8, 2, "67% H 1s, 29% Al 3p"], [11.8, 33.5, 2, "36% N 2p, 31% H 1s"], [13.2, 34.3, 2, "52% C 2p, 32% H 1s"], [13.8, 16.9, 2, "47% H 1s, 27% Al 3s"], [14.0, 28.2, 2, "59% C 2p, 38% H 1s"], [15.3, 34.6, 2, "47% C 2p, 29% N 2p"], [15.6, 26.3, 2, "52% C 2p, 25% H 1s"], [16.4, 26.6, 2, "38% C 2p, 28% N 2p"], [20.4, 39.4, 2, "30% H 1s, 23% C 2s"], [23.0, 38.0, 2, "47% C 2s, 32% H 1s"], [27.5, 47.1, 2, "44% N 2s, 25% C 2s"], [280.0, 435.5, 4, "99% C 1s", "DFT's"], [391.6, 601.4, 2, "100% N 1s", "DFT's"]], "BEB_cross_section_Å²": {"10 eV": 0.183, "12 eV": 0.635, "15 eV": 2.03, "20 eV": 5.01, "30 eV": 9.06, "50 eV": 12.0, "70 eV": 12.5, "100 eV": 11.9, "200 eV": 9.18, "500 eV": 5.27, "1000 eV": 3.16}, "its_peak": {"eV": 68, "Å²": 12.5}, "BEB_rate_coefficient_for_Maxwellian_electrons_m³_per_s": {"kT = 2 eV": 3.8e-16, "kT = 3 eV": 2.9e-15, "kT = 5 eV": 1.8e-14, "kT = 10 eV": 9.2e-14}, "agreement": "Its first level, at 8.85 eV, is 4% above ωB97M-V's vertical ionisation energy. Its peak is 8% above that on Hartree–Fock's levels, and its rate at kT = 3 eV is 5% above theirs."}, "in_ωB97M-V": {"dipole_moment_D": 0.98, "mean_polarisability_Å³": 9.67}, "atoms_in_ωB97X-D3(BJ)_Å": "Al 0.000 0.000 0.000; H 0.436 -0.213 -1.505; H -1.496 -0.017 0.512; C 1.027 0.481 2.610; N 1.276 0.273 1.196; C 2.690 0.313 0.874; H -0.045 0.446 2.819; H 1.406 1.457 2.944; H 1.518 -0.289 3.221; H 2.843 0.153 -0.196; H 3.134 1.282 1.140; H 3.246 -0.464 1.417", "run_times": ["ωB97X-D3(BJ) relaxations of a neutral species, with its vibrations, and its single points in four functionals and with spin–orbit coupling, and its ions at that structure, its Hartree–Fock orbitals and its dipole in small fields, in PySCF (12 atoms): 407 s on 4 vCPUs (AMD EPYC).", "ωB97X-D3(BJ) single points of a neutral and its cation, with the neutral's Hartree–Fock orbitals and G0W0 levels, in PySCF (12 atoms): 45 s on 4 vCPUs (Intel Xeon)."]}